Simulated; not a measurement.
{"formula": "K2LiMnCl6", "space_group": "P-3m1", "property": "orbital make-up of the electronic states", "method": {"name": "r²SCAN+U+rVV10 (U = 1.7 eV on Mn), with Löwdin's projections of the states", "program": "our DFT code", "known_error": "In our tests on eleven compounds of Cr to Ni, VASP's U, which acts on other orbitals than our DFT code's, gave the d states 1 to 9 points more of the valence edge, in one made the lowest empty state another band's, and moved the d states' centre up by up to 0.4 eV and the anion's p down by up to 0.6 in the five where those were compared, while another choice of orbitals often changes a share by 10 to 60% of itself."}, "notes": ["Our DFT code projects the states on free atoms' orbitals, made orthogonal by Löwdin's method, and our own script averages over energy, so counts and shares are approximate.", "A shell's centre is the mean energy of the middle 80% of its filled states, over all its element's atoms, and its marks are the means around their 10% and 90% points. Its count includes its share of the bonds, so a formally empty shell has one too.", "Energies are from the Fermi level, and states are counted down to −12 eV, or −17 for K 3p and Cl 3p. A shell may have gaps between its marks, so its centre is a mean and needn't be a level. Weight in a distant band can pull a mark far out, and the centre too.", "The U lowers the filled states of the shell that it acts on and raises the empty ones, so these figures depend on its size.", "Densities of states are of both spins, and are converged to about 5%, except beside narrow peaks and in dips. Those at the Fermi level are averaged over about 0.1 eV, so beside a steep edge they take in its tail.", "The empty d shell of K isn't projected on, though those of Ca, Sr and Ba are. So the other atoms' figures take in part of that weight, and can read up to about a fifth higher than they would beside one of those three.", "The rest of the states lies in shells that aren't named, such as most elements' outer s, or in no orbital, as between the atoms. Most metals' empty p shells aren't projected on, so their neighbours' counts and shares take in part of that weight.", "The remaining notes are on the crystal's structure and ground state.", "r²SCAN+U+rVV10 can choose the wrong magnetic order, or give one to a crystal that really has none."], "caution": "The crystal's structure or ground state is in some doubt; see the notes after the results.", "values": {"filled_shells": {"K 3p": {"electrons_per_atom": 6.0, "centre_eV": -12.62, "lower_mark_eV": -12.7, "upper_mark_eV": -12.6}, "Mn 3d": {"electrons_per_atom": 5.1, "centre_eV": -4.05, "lower_mark_eV": -4.8, "upper_mark_eV": -1.6}, "Cl 3p": {"electrons_per_atom": 5.6, "centre_eV": -2.52, "lower_mark_eV": -4.2, "upper_mark_eV": -1.4}}, "states_at_the_fermi_level_per_eV_per_atom": 0.24, "mean_states_per_eV_per_atom_in_ranges_from_the_fermi_level": {"−1.5 to 0 eV": 0.41, "−0.3 to 0 eV": 0.21, "0 to 0.3 eV": 0.33, "0 to 1.5 eV": 0.066}, "shares_at_the_fermi_level_percent": {"Cl 3p": 67, "Mn 3d": 31, "the rest": 2}, "states_at_the_fermi_level_per_eV_per_atom_of_its_element": {"Mn 3d": 0.75, "Cl 3p": 0.27}}, "structure": {"cell": {"a": 6.769, "c": 5.953}, "sites": [["K", "2d", "1/3", "2/3", 0.2749], ["Li", "1a", 0, 0, 0], ["Mn", "1b", 0, 0, 0.5], ["Cl", "6i", 0.1654, 0.8346, 0.7369]], "relaxed_in": "r²SCAN+U+rVV10 (U = 1.7 eV on Mn)", "starting_structure": "a calculated one, made by putting other elements into a structure from the Materials Project or the Crystallography Open Database and relaxing it with the learned potential PET-OMat"}, "ground_state": {"method": "r²SCAN+U+rVV10", "program": "our DFT code", "energy_above_hull_meV_per_atom": 27, "magnetic_order": "ferromagnetic", "kind_of_order_is_decided_in_this_method": false}, "notes_on_the_results": {"notes": ["Within 1.5 eV of the Fermi level the density of states, per eV and atom and averaged over about 0.1 eV, is highest (1.83) at −1.45 eV. It stays above half of that from −2.93 to −1.23 eV, which reaches beyond those 1.5 eV. Within 1.5 eV of the Fermi level it is lowest (0.000) at the upper end of that range.", "The remaining notes are on the crystal's structure and ground state.", "The magnetic order is undecided, since the lowest states are too close to rank with confidence.", "The Mn ions lie on a symmetry axis and, by a rough count from the net moment, may have their d level partly filled. Uniform strains that split it led to no clearly lower state, but no run started from a Jahn–Teller distortion that alternates from ion to ion. So r²SCAN+U+rVV10 could have missed a gap that needs such a distortion, or an order of the orbitals or charges.", "The electrons with a U may settle in several states, and this is the lowest that a search found in this cell.", "The crystal comes out as a metal with its U, which suits insulators: a U favours moments, and an order of charges or orbitals that would open a gap can be missed."]}, "run_times": {"this_property": ["Our DFT code, r²SCAN+U+rVV10 single point with density of states (10 atoms, 6×6×6 k-mesh, 11×11×11 k-mesh for the density of states, spin-polarised): 39 s on 16 vCPUs (Intel Xeon)."]}}